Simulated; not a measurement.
{"formula": "Ca2Mg(PO4)2·2H2O", "space_group": "P-1", "property": "point defect", "of": {"defect": "N on O's site", "site": ["O", "2i", 0.0686, 0.9497, 0.2779]}, "method": {"name": "r²SCAN supercell at one k-point, searched from several starting structures in PBEsol, corrected for its size, and set against HSE06's band edges", "program": "VASP 6.6.1, with our DFT code for the band edges and the permittivity, and pydefect 0.10.1 for the correction", "known_error": "Twenty-four acceptors' levels were 0.26 eV from measured ones on average, and mostly too deep; formation energies were 0.5 eV off for Schottky and Frenkel pairs, nearly all in halides, and a like calculation of neutral oxygen vacancies was 0.8 eV off."}, "notes": ["Charges from +1 to −1 were calculated, in a supercell of 95 atoms whose images lie 10.1 Å apart. There, at one mean-value k-point, away from Γ, VASP relaxed eleven defect structures with PBEsol, and then, with r²SCAN, the best at each charge that the defect held. A relaxation stops, often at its first step in the second functional, once it is predicted to gain under 4 meV more in the first or 8 meV in the second, and that gain is counted. One that runs out of steps may have up to 50 meV left. The size correction (after Kumagai and Oba) uses a static permittivity of 7.0 to 9.0 by axis. Of three sites it is on the one that is lowest at a charge of −1, by 0.15 and 0.52 eV in PBEsol. Its other charges were started only there, and on another site its levels may differ. Of the five sites that O has, only three were calculated.", "The remaining notes are on the crystal's structure and ground state.", "The gap in r²SCAN is typically 20 to 30% too narrow, by our tests."], "caution": "Some of these results are doubtful; see the notes after them.", "values": {"host_band_gap_eV": 7.47, "stable_charges": [1, 0, -1], "transition_levels": [{"charges": "+1/0", "above_valence_band_eV": 1.64, "below_conduction_band_eV": 5.84}, {"charges": "0/-1", "above_valence_band_eV": 3.06, "below_conduction_band_eV": 4.42}], "formation_energy_with_fermi_level_at_valence_band_top_eV": {"+1": 2.18, "0": 3.82, "-1": 6.88}, "formation_energy_with_fermi_level_in_mid_gap_eV": 3.14, "growth_for_these_energies": {"favours_the_defect": "most", "chemical_potentials_from_elements_at_0_K_eV": {"N": -1.03, "O": -1.87}, "in_equilibrium_with": ["H₂ gas at 1000 K and 1 bar", "N₂ gas at 1000 K and 1 bar", "solid Ca₅(PO₄)₃(OH) from the Materials Project", "solid Mg₃(PO₄)₂ from the Materials Project", "solid Mg₇(HPO₄)₄(PO₄)₂ from the Materials Project"]}, "unpaired_electrons": {"+1": 0, "0": 1, "-1": 0}, "capture_of_a_carrier": {"charge_before": 0, "captures": "electron", "zero_phonon_line_eV": 4.42, "relaxation_energy_eV": 1.57, "mean_phonon_energy_meV": 109, "huang_rhys_factor": 14.5, "classical_barrier_to_nonradiative_capture_eV": 1.29, "emission_peak_if_radiative_eV": 2.84, "emission_width_at_300_K_eV": 0.99}}, "structure": {"cell": {"a": 5.438, "b": 5.718, "c": 6.779, "alpha": 107.44, "beta": 97.22, "gamma": 108.65}, "sites": [["Ca", "2i", 0.3479, 0.6987, 0.2391], ["Mg", "1a", 0, 0, 0], ["H", "2i", 0.0803, 0.1698, 0.6831], ["H", "2i", 0.1457, 0.1231, 0.3974], ["P", "2i", 0.3359, 0.6658, 0.7559], ["O", "2i", 0.0686, 0.9497, 0.2779], ["O", "2i", 0.1063, 0.666, 0.8719], ["O", "2i", 0.2799, 0.3769, 0.6144], ["O", "2i", 0.3655, 0.8425, 0.6244], ["O", "2i", 0.4038, 0.2543, 0.0713]], "relaxed_in": "r²SCAN", "starting_structure": "a measured one from the Crystallography Open Database"}, "ground_state": {"method": "r²SCAN", "program": "our DFT code", "energy_above_hull_meV_per_atom": 0, "magnetic_order": "none"}, "notes_on_the_results": {"notes": ["Aligned by the mean electrostatic potential, HSE06's valence-band top lies 0.83 eV below r²SCAN's, and its conduction-band bottom 0.30 eV above r²SCAN's, whose gap is 6.35 eV with the supercell's settings. Unless it is said below, a deep level stays put while those edges move, so its depth changes by that edge's shift.", "At a charge of −1, it has 2 H at 1.01 Å, where O had 2 H at 1.00 Å. At a charge of 0, with one unpaired electron and 83% of the atoms' spin on one N, it has 2 H at 1.03 Å, where O had 2 H at 1.00 Å. At a charge of +1, it has 2 H at 1.05 Å, where O had 2 H at 1.00 Å, and lies 0.7 Å off the site, and one H atom has moved 1.2 Å off its site.", "At a charge of 0 the defect can capture an electron from the conduction-band bottom, which frees 4.42 eV. The atoms then move, by 2.4 amu^½ Å in mass-weighted distance, and give 1.57 eV to phonons, so the emission peaks at 2.84 eV. Of that relaxation, 0.50 eV is the correction for the cell's size, mostly for the ions' polarisation beyond it. The motion and its forces are only those within the cell. By the forces that set off that motion, the phonons' mean energy is 109 meV, and so the Huang–Rhys factor is 14. That makes the band 0.97 eV wide at half its height in the cold, and 0.99 eV at 300 K. The two states' parabolas cross 1.3 eV up, which is the classical barrier to capture without light. Any error in HSE06's gap passes into these energies. Stiff modes rule the phonons' mean energy, so the Huang–Rhys factor is a lower bound. In our tests in GaN, this method's emission peaks were 0.15 to 0.9 eV too low.", "H₂, N₂ and O₂ are taken as no richer than at 1000 K and 1 bar, and all else is at 0 K. With the Fermi level less than 0.60 eV below the conduction-band bottom its energy is below zero, so it would form until it had pushed the Fermi level back.", "Only the nearest neighbours are listed, so longer bonds may be left out. HSE06 often makes so wide a gap too narrow, by a few tenths of an eV or, in the widest, by over 2 eV, so levels may lie further from one edge or both than is given, and one just inside the true gap may be missed. The edges' error also passes into the formation energies of charged states, and of those with a shallow or localised carrier."]}, "run_times": {"this_property": ["Our DFT code, r²SCAN single point (19 atoms, 60 k-points): 15 s on 4 vCPUs (Intel Xeon).", "Our DFT code, HSE06 single point with band energies (19 atoms, 36 k-points, bands at 1 k-point): 45 s on 16 vCPUs (Intel Xeon).", "Our DFT code, r²SCAN single point with band energies (19 atoms, 120 k-points, bands at 4 k-points): 6 s on 16 vCPUs (Intel Xeon).", "Our DFT code, r²SCAN DFPT Γ-point phonons, permittivity and Born charges with their ground state (19 atoms, 60 k-points, further k-points of its own for the field's response): 32 s on 16 vCPUs (AMD EPYC).", "pydefect, finite-size charge corrections, 12 runs: 2 to 4 s each on 4 vCPUs (Intel Xeon), summing to 31 s.", "Its runs, timed or not, include those on the perfect crystal, and any on an element, but not those behind its hull of competing phases."]}}